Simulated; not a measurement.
{"formula": "Li2ZrO3", "space_group": "C2/c", "property": "relaxed structure and ground state", "method": {"name": "vdW-DF3-opt2", "program": "VASP 6.6.1", "in_general": "The crystal is relaxed with density functional theory in VASP, a plane-wave PAW code, using vdW-DF3-opt2, a nonlocal van der Waals functional, with spin. DFT starts from a learned potential's guess (PET-MAD or PET-OMat) where that lies near the starting structure, and from the starting structure too where the guess goes far. A few collinear magnetic orders are tried wherever a moment survives, and the relaxation keeps the starting symmetry unless such an order lowers it. All this is at 0 K, for perfectly ordered crystals, without zero-point energy, spin–orbit coupling or a Hubbard U. VASP gives the energies, forces and stresses, and our own optimiser moves the atoms and the cell, with the stress corrected for the finite cutoff."}, "structure": {"cell": {"a": 5.344, "b": 9.047, "c": 5.381, "beta": 111.57}, "sites": [["Li", "4e", 0, 0.2422, 0.25], ["Li", "4e", 0, 0.9244, 0.25], ["Zr", "4e", 0, 0.5914, 0.25], ["O", "4c", 0.25, 0.25, 0], ["O", "8f", 0.2323, 0.424, 0.5104]], "relaxed_in": "vdW-DF3-opt2", "starting_structure": "a calculated one from the Materials Project", "before_relaxation": {"space_group": "C2/c", "cell": {"a": 5.349, "b": 9.029, "c": 5.385, "beta": 111.78}, "sites": [["Li", "4e", 0, 0.2403, 0.25], ["Li", "4e", 0, 0.9242, 0.25], ["Zr", "4e", 0, 0.5913, 0.25], ["O", "4c", 0.25, 0.25, 0], ["O", "8f", 0.2321, 0.4241, 0.5117]]}}, "values": {"volume_Å3_per_atom": 10.08, "density_g_per_cm3": 4.2, "formation_energy_eV_per_atom": -2.93, "band_gap_eV": 3.9, "least_direct_gap_eV": 3.92, "magnetic_order": "none"}, "notes_on_the_results": {"notes": ["Relaxed Li₂ZrO₃: space group C2/c, 12 atoms in the primitive cell, 10.08 Å³ per atom, 4.20 g/cm³", "Neighbours: Li1 has 6 O (2 at 2.15 and 4 at 2.22 Å) [LiO₆ octahedron, angles 84 to 94°]. Li2 has 6 O (2 at 2.06, 2 at 2.18 and 2 at 2.34 Å) [LiO₆ octahedron, uneven bonds, angles 86 to 96°]. Zr has 6 O (2 at 2.08, 2 at 2.10 and 2 at 2.13 Å) [ZrO₆ octahedron, angles 83 to 93°]. O1 has 2 Zr at 2.08 Å and 4 Li (2 at 2.18 and 2 at 2.22 Å). O2 has 4 Li at 2.06 to 2.34 Å and 2 Zr at 2.10 and 2.13 Å. The shortest Li–Li distance is 2.87 Å, Li–Zr 3.00 Å and Zr–Zr 3.16 Å.", "Formation energy: −2.930 eV per atom, from bcc Li (space group Im-3m), hcp Zr (space group P6_3/mmc) and O₂ molecules.", "Magnetism: no moments survive from a start with parallel spins.", "Band gap (vdW-DF3-opt2): 3.90 eV, indirect, from Γ to the zone-boundary point k = (0, 1, 0). The least direct gap is 3.92 eV, at the zone-boundary point k = (0, 1, 0). Here k is in the reciprocal axes of the conventional cell."]}, "run_times": {"this_calculation": ["VASP, vdW-DF3-opt2 single point, 2 runs (12 atoms): 54 s (36 k-points, spin-polarised, light settings) and 83 s (180 k-points) on 16 vCPUs (AMD EPYC).", "The learned potential PET-OMat, finite-difference Hessian to precondition DFT's relaxation (12 atoms): 10 s on 4 vCPUs (AMD EPYC).", "VASP, vdW-DF3-opt2 relaxation (12 atoms, 36 k-points, 3 steps): 83 s on 16 vCPUs (AMD EPYC).", "VASP, vdW-DF3-opt2 single point with band energies (12 atoms, 84 k-points, bands at 160 k-points): 88 s on 16 vCPUs (Intel Xeon).", "Together these used 83 vCPU-minutes."]}}